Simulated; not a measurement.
{"formula": "Ti2Co2Pt2ZnAl", "space_group": "P-4m2", "property": "magnetocrystalline anisotropy and orbital moments", "method": {"name": "r²SCAN with spin–orbit coupling, in the projected form, by second variation, summed by tetrahedra, without the spins' canting", "program": "dft", "known_error": "On 20 ferromagnetic metals in our tests, given their measured structures and orders, it had the measured easy direction for 16 and the anisotropy constant within a factor of two for 10, but another order can reverse its sign. r²SCAN has no unique form for spins that can tilt. On 60 random magnets with small cells, in the DFT code but with smearing, older PAW data and coarser k-meshes, the spin–orbit part in its multicollinear form, which we trust less, differed from the projected form's by a median of 21%, and had the other sign for 6."}, "notes": ["These values belong to the calculated collinear order, which may well not be the real one, and another order would have others.", "With so heavy an element, second variation can be a third off a self-consistent result.", "The anisotropy is for 0 K, and includes the dipolar energy. We haven't tested the orbital moments against measurements.", "The remaining notes are on the crystal's structure and ground state.", "r²SCAN can give a metal moments that are too large, or that the real one lacks, and can choose the wrong order."], "values": {"anisotropy_constant_MJ_per_m3": 2.72, "anisotropy_energy_meV_per_magnetic_atom": 0.94, "easy_axis": "c", "direction_is_clear_of_the_k_point_error": true, "orbital_moments_μB": {"spins along c": {"Co": 0.036, "Pt": 0.022}, "spins along a": {"Co": 0.038, "Pt": 0.003}}}, "structure": {"cell": {"a": 4.277, "c": 6.055}, "sites": [["Ti", "1a", 0, 0, 0], ["Ti", "1c", 0.5, 0.5, 0.5], ["Co", "2g", 0, 0.5, 0.2491], ["Pt", "2g", 0, 0.5, 0.7441], ["Zn", "1b", 0.5, 0.5, 0], ["Al", "1d", 0, 0, 0.5]], "relaxed_in": "r²SCAN", "starting_structure": "a calculated one from the Open Quantum Materials Database"}, "ground_state": {"method": "r²SCAN", "program": "dft", "energy_above_hull_meV_per_atom": 0, "magnetic_order": "antiferromagnetic"}, "notes_on_the_results": {"notes": ["In the calculated order, spins are opposed in 2/3 of the Co–Co pairs at 4.28 Å and in none at 6.05 Å. The real crystal's pattern can be another.", "Spin–orbit coupling is added to the collinear state by second variation. In r²SCAN the spin moments within atomic spheres are Co ±1.66, Pt ±0.05 μB.", "The easy axis is c. Spins at right angles to it, along a, cost 0.94 meV per magnetic atom more, so K = 2.72 MJ/m³, to within about 0.13 from the k-points and how they are summed.", "In meV per magnetic atom, the energy along a less that along c is made of +0.89 from spin–orbit coupling in second variation with smearing, +0.06 from removing the smearing and −0.01 from the dipolar fields between the atoms (without a sample's shape). Half the change in each element's spin–orbit energy is Ti −0.11, Co −0.12, Pt +1.04, Zn +0.03, Al +0.00. That splits what two elements cause together equally between them, and would add up to the first part if second order were exact.", "Orbital moments are means over a site's atoms, projected on orthogonalised (Löwdin) atomic orbitals, in second variation, and positive where parallel to the atom's spin.", "The dipolar part is summed over the spin density of the run without spin–orbit coupling. It leaves out each atom's field on itself, taking an atom to be all the points that lie nearest to it.", "In its projected form, r²SCAN sees the spin density only along the direction that is being tested, so a tilt of the spins away from that direction has no exchange field. Symmetry lets the spins cant when they lie along some of these directions. The projected form leaves out the energy of that canting, which can exceed the whole anisotropy, and reverse its sign.", "The finest k-mesh has 3,456 points. The directions' energies are summed on it by tetrahedra, which have no smearing but converge more slowly with the k-mesh. The density, the spin and orbital moments and the elements' shares have a Gaussian smearing of 0.1 eV. The PAW data and the cutoff, of 627 eV, are the defaults of the DFT code."]}, "run_times": {"this_property": ["r²SCAN single point (8 atoms, 432 k-points, spin-polarised): 64 s on 4 vCPUs (Intel Xeon).", "NumPy and SciPy, dipolar sum over the spin density: 4 s on 4 vCPUs (Intel Xeon).", "r²SCAN single point with force-theorem magnetic anisotropy, continued from the converged state (8 atoms, 432 k-points, 3,456-point k-mesh for the non-self-consistent bands, spin-polarised): 10 min on 4 vCPUs (Intel Xeon).", "Together these used 45 vCPU-minutes."]}}